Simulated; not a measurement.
{"material": "ZrO2 with Y on 6.25% of the cation sites and Ta on 6.25% of the cation sites, as a (001) film at -2% biaxial strain", "series": ["Fluorite oxides with 2 Y on cation sites and 2 Ta on cation sites, in a cell of 32 formula units, as a (001) film at -2% strain: the host changes", "ZrO2 with 2 Y on cation sites and 2 Ta on cation sites, in a cell of 32 formula units, as a (001) film: the strain changes", "ZrO2 with 2 X on cation sites and 2 Ta on cation sites, in a cell of 32 formula units, as a (001) film at -2% strain: the element X changes"], "method": "Plane-wave PAW DFT in our DFT code, with static nuclei, in a neutral periodic cell of 32 formula units, Zr28Y2Ta2O64. Structures were searched with the learned potential PET-MAD, which also proposed the steps, and relaxed on r²SCAN+rVV10's forces at the k-point (¼, ¼, ¼). Values in r²SCAN, PBEsol and LDA are each relaxed again in that functional, on its own lattice, and HSE06's are single points on the r²SCAN+rVV10 structures. Energies, gaps and charges are taken on four k-points that include Γ, after a search for lower electronic states, which also tries spin in the main method, and in the others if the gap is narrow. A gap is between the last filled and the first empty level there, a defect's included. The smooth cutoff is centred at 570 eV, or 510 eV in HSE06. The film is a bulk cell with no surfaces, whose plane is held at this strain from the same composition's stress-free polar phase (positive is tensile). It can stretch and shear out of that plane. The polar phase's long axis is a, its polar and spacer layers alternate along b, and its polar axis is c. Space groups are those of the pure oxides. The starting state was tested for a plateau by relaxing its atoms further, towards 0.001 eV/Å, and then its cell if they moved, and any fall of over 0.5 meV per formula unit was kept. The reversed states and any minimum on a route weren't tested so. The cations are in one fixed quasi-random arrangement. Coordinations are Hoppe's effective ones, with their weighted bond lengths. The dopants' and vacancies' sites aren't searched again in the reversed state, so it can differ in energy. Uniform reversal is a climbing elastic band on which the rows of anions along c are held in step, as is the ions' net shift along a and b. The atoms are otherwise free. A barrier is its top over the starting state. That top wasn't tested for a second unstable direction, so a lower way may lie beside it. The polarisation is half the charge that a reversal moves along c, by Berry phases. Those phases, and the images' and the reversed state's energies, are at (¼, ¼, ¼). The steepest slope is the field along c at which the band's own path would run downhill throughout. Nothing is relaxed in a field, so it only estimates the intrinsic coercive field. Real films switch by nuclei and moving walls, at lower fields. The free path holds no atoms, and its barrier depends on the cell's size. It was searched with PET-MAD, on which its way between the saddles rests. The other methods have only the saddle that is highest in the main one.", "known_errors": ["The checks against measurements give mean differences, for r²SCAN+rVV10 unless another method is named. Our marks were set beforehand. A value's is in brackets, and changes between compositions or stresses have to be within 50% of their size, with 80% going the right way.", "The polarisation by the tetragonal route, against spontaneous ones inferred from Y-doped HfO2 films: 12% off on 3 values (mark 20%). This met our marks.", "That polarisation, against √3 times the remanent one of (111) HfO2 films with Ce, Y or Zr: 2.1 times as large on 5 values (mark 20%); the changes are 46% off; 2 of 2 go the right way. This missed our marks. A remanent value counts only the part of a film that is polar and switches.", "The steepest slope of a uniform reversal's energy against its polarisation, on the route where it's least, against the coercive fields along c of (111) HfO2 films with Ce, Y or Zr: 7.7 times as large on 5 values (mark 50%). This missed our marks. Films switch by nuclei and moving walls.", "Barriers have no measured values. Other dopants weren't checked, nor the effects of vacancies or strain.", "VASP's r²SCAN+rVV10 differs by 4% on 22 barriers (of 74 meV per formula unit on average).", "In undoped crystals, on 24 barriers (of 106 meV per formula unit on average), the differences from the RPA are 5% for r²SCAN+rVV10, 7% for r²SCAN, 5% for PBEsol, 9% for LDA and 12% for HSE06.", "The free path is searched twice, the second time harder, and the lower sound one is kept. ", "Our DFT code warns that the Berry phases' mesh is coarse, but 2×2×4 k-points changed 15 polarisations by 0.3% at most.", "Another quasi-random arrangement of the dopants changed 48 uniform barriers by 11% on average, and 37 meV per formula unit at most."], "starting_state": {"r²SCAN+rVV10": {"a_b_c_A": [5.168, 4.967, 5.161], "angles_deg": [89.7, 89.9, 90.0], "volume_per_cation_site_A3": 33.12, "by_element": {"Y": {"coordination": 6.8, "bond_A": 2.242, "bader_charge_e": 2.24}, "Zr": {"coordination": 6.8, "bond_A": 2.131, "bader_charge_e": 2.69}, "Ta": {"coordination": 6.7, "bond_A": 2.036, "bader_charge_e": 3.04}, "O": {"coordination": 3.4, "bond_A": 2.125, "bader_charge_e": -1.34}}, "mean_anion_shifts_from_fluorite_A": {"tetragonal_along_a": 0.343, "polar_along_c": 0.302, "antipolar_along_c": 0.297}, "mean_stress_in_the_plane_GPa": -9.6}, "gap_eV": {"r²SCAN+rVV10": 4.16, "HSE06": 5.28}}, "uniform_reversal": {"by the tetragonal structure": {"motion": "The threefold oxygens go back through their fluorite sites, and the same layers end polar.", "barrier_meV_per_formula_unit": {"r²SCAN+rVV10": 41.8, "r²SCAN": 41.4, "PBEsol": 36.3, "HSE06": 38.6}, "polarisation_uC_per_cm2": {"r²SCAN+rVV10": 59.6, "r²SCAN": 57.9, "PBEsol": 59.9, "LDA": 60.8}, "steepest_slope_as_a_field_there_and_back_MV_per_cm": {"r²SCAN+rVV10": [11.2, 10.0], "r²SCAN": [11.1, 9.6], "PBEsol": [9.9, 9.9], "LDA": [9.4, 9.5]}, "reversed_state's_energy_meV_per_formula_unit": {"r²SCAN+rVV10": -3.7, "r²SCAN": -3.8, "PBEsol": -3.6, "LDA": -3.7}, "r²SCAN+rVV10": {"tetragonal_minimum": "yes", "anions'_mean_travel_against_the_cations_A": 0.602, "effective_charge_of_an_anion_over_that_travel_e": -2.05, "images": {"charge_switched_uC_per_cm2": [0.0, 7.9, 16.8, 28.7, 37.1, 47.4, 61.8, 76.5, 90.6, 97.1, 104.4, 111.8, 119.2], "energy_meV_per_formula_unit": [0.0, 8.7, 28.8, 41.8, 36.6, 22.8, 12.5, 22.4, 33.7, 30.3, 18.4, 3.4, -3.7], "largest_force_left_eV_per_A": 0.04}}, "top": {"r²SCAN+rVV10": {"a_b_c_A": [5.168, 4.967, 5.166], "angles_deg": [89.7, 89.4, 90.0], "volume_per_cation_site_A3": 33.16, "by_element": {"Y": {"coordination": 7.2, "bond_A": 2.265, "bader_charge_e": 2.25}, "Zr": {"bond_A": 2.126, "bader_charge_e": 2.69}, "Ta": {"coordination": 5.8, "bond_A": 1.997, "bader_charge_e": 3.03}, "O": {"coordination": 3.2, "bond_A": 2.122, "bader_charge_e": -1.34}}, "mean_anion_shifts_from_fluorite_A": {"tetragonal_along_a": 0.284, "polar_along_c": 0.146, "antipolar_along_c": 0.11}, "mean_stress_in_the_plane_GPa": -10.2}, "gap_eV": {"r²SCAN+rVV10": 4.24, "HSE06": 5.36}}}, "with the layers changing roles": {"motion": "The spacer layers turn polar as the polar ones turn into spacers. Halfway is the Pbcn structure, or the tetragonal one where the antipolar shift vanishes.", "barrier_meV_per_formula_unit": {"r²SCAN+rVV10": 40.2, "r²SCAN": 39.1, "PBEsol": 37.7, "HSE06": 36.7}, "polarisation_uC_per_cm2": {"r²SCAN+rVV10": 59.9, "r²SCAN": 58.3, "PBEsol": 60.2, "LDA": 61.2}, "steepest_slope_as_a_field_there_and_back_MV_per_cm": {"r²SCAN+rVV10": [10.1, 10.8], "r²SCAN": [9.7, 10.3], "PBEsol": [9.6, 10.1], "LDA": [9.2, 10.0]}, "reversed_state's_energy_meV_per_formula_unit": {"r²SCAN+rVV10": -2.0, "r²SCAN": -2.0, "PBEsol": -1.8, "LDA": -1.7}, "antipolar_shift_near_halfway_A": {"r²SCAN+rVV10": 0.01, "r²SCAN": 0.0, "PBEsol": 0.0, "LDA": 0.0}, "r²SCAN+rVV10": {"anions'_mean_travel_against_the_cations_A": 0.605, "effective_charge_of_an_anion_over_that_travel_e": -2.05, "images": {"charge_switched_uC_per_cm2": [0.0, 13.3, 29.6, 38.1, 46.9, 54.2, 61.1, 66.1, 73.3, 82.1, 90.9, 106.6, 119.8], "energy_meV_per_formula_unit": [0.0, 19.5, 39.7, 34.8, 25.0, 18.7, 17.0, 18.6, 24.6, 34.7, 40.1, 18.5, -2.0], "largest_force_left_eV_per_A": 0.03}}, "top": {"r²SCAN+rVV10": {"a_b_c_A": [5.168, 4.967, 5.165], "angles_deg": [89.7, 90.9, 90.0], "volume_per_cation_site_A3": 33.14, "by_element": {"Y": {"coordination": 7.2, "bond_A": 2.262, "bader_charge_e": 2.25}, "Zr": {"bond_A": 2.126, "bader_charge_e": 2.69}, "Ta": {"coordination": 6.2, "bond_A": 2.017, "bader_charge_e": 3.04}, "O": {"coordination": 3.2, "bond_A": 2.123, "bader_charge_e": -1.34}}, "mean_anion_shifts_from_fluorite_A": {"tetragonal_along_a": 0.285, "polar_along_c": -0.146, "antipolar_along_c": 0.113}, "mean_stress_in_the_plane_GPa": -10.3}, "gap_eV": {"r²SCAN+rVV10": 4.23, "HSE06": 5.36}}}, "across the cation planes": {"motion": "The threefold oxygens go on through a plane of cations, by the Pbcm structure. That moves charge the opposite way to the other two routes.", "barrier_meV_per_formula_unit": {"r²SCAN+rVV10": 116.1, "r²SCAN": 124.8, "PBEsol": 119.9, "LDA": 121.3, "HSE06": 144.0}, "polarisation_uC_per_cm2": {"r²SCAN+rVV10": 65.0, "r²SCAN": 66.0, "PBEsol": 65.3, "LDA": 66.3}, "steepest_slope_as_a_field_there_and_back_MV_per_cm": {"r²SCAN+rVV10": [14.1, 14.1], "r²SCAN": [14.8, 14.8], "PBEsol": [15.3, 15.5], "LDA": [16.8, 17.2]}, "reversed_state's_energy_meV_per_formula_unit": {"r²SCAN+rVV10": -0.3, "r²SCAN": -0.3, "PBEsol": -0.4, "LDA": -0.5}, "r²SCAN+rVV10": {"anions'_mean_travel_against_the_cations_A": 0.687, "effective_charge_of_an_anion_over_that_travel_e": -1.96, "images": {"charge_switched_uC_per_cm2": [0.0, 8.3, 19.0, 32.0, 47.2, 64.6, 82.2, 97.5, 110.7, 121.6, 130.1], "energy_meV_per_formula_unit": [0.0, 8.1, 33.9, 71.3, 103.9, 115.8, 103.5, 72.1, 34.7, 7.9, -0.3], "largest_force_left_eV_per_A": 0.06}}, "top": {"r²SCAN+rVV10": {"a_b_c_A": [5.168, 4.967, 5.112], "angles_deg": [90.2, 89.9, 90.0], "volume_per_cation_site_A3": 32.81, "by_element": {"Y": {"bond_A": 2.257, "bader_charge_e": 2.24}, "Zr": {"coordination": 6.1, "bond_A": 2.114, "bader_charge_e": 2.67}, "Ta": {"coordination": 5.8, "bond_A": 1.984, "bader_charge_e": 3.01}, "O": {"coordination": 3.0, "bond_A": 2.096, "bader_charge_e": -1.33}}, "mean_anion_shifts_from_fluorite_A": {"tetragonal_along_a": 0.372, "polar_along_c": 0.636, "antipolar_along_c": 0.636}, "mean_stress_in_the_plane_GPa": -7.0}, "gap_eV": {"r²SCAN+rVV10": 4.09, "HSE06": 5.16}}}}, "easiest_uniform_route": {"r²SCAN+rVV10": "with the layers changing roles or by the tetragonal structure (within 2 meV)", "r²SCAN": "with the layers changing roles", "PBEsol": "by the tetragonal structure or with the layers changing roles (within 2 meV)", "HSE06": "with the layers changing roles or by the tetragonal structure (within 2 meV)"}, "lowest_free_path_found": {"search": "PET-MAD relaxed 14 paths, towards 3 reversed states. The one that was kept, by its r²SCAN+rVV10 top, began as the route across the cation planes, taken by single rows of oxygen. It has 6 high summits in PET-MAD, of which r²SCAN+rVV10 refined 1.", "barrier_meV_per_formula_unit": {"r²SCAN+rVV10": 30.1, "r²SCAN": 31.1, "PBEsol": 29.8, "LDA": 31.6, "HSE06": 35.1}, "PET-MAD": {"deepest_well_on_the_way_under_both_polar_states_meV_per_formula_unit": 28}, "r²SCAN+rVV10": {"barrier_eV_per_cell": 0.96, "barrier_over_the_lowest_uniform_one": 0.75, "rows_of_oxygen_at_the_top": {"under a fifth of the way": 7, "on their way": 1, "over four fifths of the way": 0}}, "top": {"r²SCAN+rVV10": {"a_b_c_A": [5.168, 4.967, 5.166], "angles_deg": [90.9, 90.1, 90.0], "volume_per_cation_site_A3": 33.15, "by_element": {"Y": {"coordination": 6.7, "bond_A": 2.243, "bader_charge_e": 2.24}, "Zr": {"coordination": 6.6, "bond_A": 2.129, "bader_charge_e": 2.68}, "Ta": {"coordination": 6.2, "bond_A": 2.019, "bader_charge_e": 3.02}, "O": {"coordination": 3.3, "bond_A": 2.121, "bader_charge_e": -1.34}}, "mean_anion_shifts_from_fluorite_A": {"tetragonal_along_a": 0.346, "polar_along_c": 0.374, "antipolar_along_c": 0.375}, "mean_stress_in_the_plane_GPa": -8.6}, "gap_eV": {"r²SCAN+rVV10": 4.18, "HSE06": 5.31}}}, "changes": {"from": "ZrO2 with Y on 6.25% of the cation sites and Ta on 6.25% of the cation sites, as a (001) film at 0% biaxial strain", "the barrier to uniform reversal by the tetragonal structure, in meV per formula unit": {"PBEsol": -0.1, "LDA": -3.0, "methods_agree_on_the_sign": "no", "note": "In the other case the band may not take the lowest way."}, "the barrier to uniform reversal with the layers changing roles, in meV per formula unit": {"r²SCAN+rVV10": 4.2, "r²SCAN": 4.7, "PBEsol": 1.8, "LDA": -0.9, "HSE06": 2.1, "methods_agree_on_the_sign": "too close to tell"}, "the barrier to uniform reversal across the cation planes, in meV per formula unit": {"r²SCAN+rVV10": -13.3, "r²SCAN": -17.5, "PBEsol": -14.5, "LDA": -9.7, "HSE06": -19.4, "methods_agree_on_the_sign": "yes"}, "the barrier on the lowest free path found, in meV per formula unit": {"r²SCAN+rVV10": -2.2, "r²SCAN": 0.0, "PBEsol": -2.7, "LDA": 2.1, "HSE06": 3.8, "methods_agree_on_the_sign": "no", "note": "The two paths lead to different reversed states, by different routes, which the methods can rank differently. The two paths differ in kind, as only one has its rows in step at its top."}, "the polarisation that reverses by the tetragonal structure, in μC/cm²": {"r²SCAN+rVV10": 6.8, "r²SCAN": 7.2, "PBEsol": 6.3, "LDA": 5.1, "methods_agree_on_the_sign": "yes"}, "the polarisation that reverses across the cation planes, in μC/cm²": {"r²SCAN+rVV10": -1.9, "r²SCAN": -2.4, "PBEsol": -1.4, "LDA": -0.2, "methods_agree_on_the_sign": "too close to tell"}}, "r²SCAN+rVV10_structure_at_the_top_with_the_layers_changing_roles": {"cell_A": [[10.336, 0.0, 0.0], [0.0, 9.934, 0.0], [-0.164, 0.052, 10.328]], "fractional_positions": {"Y": "0.0067 0.0002 0.0245; 0.5076 0.4972 0.5262", "Zr": "0.0057 0.9955 0.5282; 0.9895 0.2505 0.2768; 0.9927 0.2577 0.7789; 0.0075 0.4975 0.0283; 0.0074 0.4959 0.5275; 0.9938 0.7555 0.2788; 0.9906 0.7553 0.7802; 0.2388 0.9928 0.2809; 0.2420 0.9986 0.7800; 0.2557 0.2538 0.0270; 0.2613 0.2501 0.5305; 0.2442 0.4984 0.7795; 0.2571 0.7558 0.0330; 0.2592 0.7563 0.5333; 0.5077 0.0040 0.0281; 0.5069 0.9982 0.5262; 0.4926 0.2539 0.2785; 0.4928 0.2600 0.7821; 0.5072 0.5003 0.0297; 0.4965 0.7582 0.2768; 0.7443 0.9975 0.2778; 0.7419 0.9925 0.7792; 0.7567 0.2532 0.0268; 0.7591 0.2523 0.5303; 0.7424 0.4938 0.2793; 0.7436 0.4938 0.7764; 0.7600 0.7549 0.0280; 0.7591 0.7494 0.5240", "Ta": "0.2392 0.4892 0.2854; 0.4881 0.7586 0.7834", "O": "0.1628 0.1189 0.1383; 0.0873 0.1070 0.3787; 0.1676 0.1019 0.6218; 0.1021 0.1221 0.8738; 0.1055 0.3699 0.1558; 0.1454 0.3639 0.3980; 0.1084 0.3610 0.6474; 0.1425 0.3727 0.9018; 0.1761 0.6033 0.1370; 0.0904 0.5990 0.3707; 0.1668 0.6047 0.6246; 0.0907 0.6152 0.8850; 0.1149 0.8587 0.1557; 0.1415 0.8612 0.4037; 0.1065 0.8610 0.6501; 0.1452 0.8672 0.8979; 0.4137 0.1535 0.1239; 0.3427 0.1307 0.3848; 0.4185 0.1441 0.6303; 0.3465 0.1371 0.8843; 0.3496 0.3995 0.1516; 0.3822 0.3794 0.3910; 0.3557 0.3835 0.6551; 0.3913 0.3877 0.9031; 0.4213 0.6550 0.1214; 0.3346 0.6292 0.3767; 0.4135 0.6510 0.6444; 0.3375 0.6473 0.8783; 0.3583 0.8977 0.1470; 0.3918 0.8745 0.4031; 0.3564 0.8899 0.6522; 0.3964 0.8832 0.8965; 0.6575 0.1119 0.1308; 0.5878 0.1097 0.3777; 0.6685 0.0961 0.6211; 0.5962 0.1161 0.8815; 0.6028 0.3663 0.1494; 0.6431 0.3628 0.3967; 0.6158 0.3529 0.6551; 0.6403 0.3753 0.9035; 0.6682 0.6066 0.1235; 0.5973 0.6184 0.3727; 0.6709 0.6081 0.6297; 0.5806 0.6183 0.8719; 0.6074 0.8669 0.1485; 0.6438 0.8703 0.4029; 0.5972 0.8568 0.6570; 0.6366 0.8651 0.8992; 0.9002 0.1450 0.1357; 0.8389 0.1370 0.3828; 0.9171 0.1437 0.6275; 0.8423 0.1388 0.8776; 0.8546 0.3899 0.1488; 0.8934 0.3801 0.4020; 0.8603 0.3879 0.6510; 0.8930 0.3821 0.9031; 0.9205 0.6455 0.1253; 0.8454 0.6351 0.3813; 0.9193 0.6424 0.6277; 0.8375 0.6357 0.8810; 0.8553 0.8816 0.1548; 0.8936 0.8818 0.4001; 0.8536 0.8851 0.6474; 0.8844 0.8788 0.8950"}}, "run_times": ["tighter r²SCAN+rVV10 relaxations of the phases in our DFT code, 6 runs (96 atoms): 68 to 133 s each on 8 vCPUs (AMD EPYC, Intel Xeon).", "one route's r²SCAN+rVV10 relaxations and elastic bands in our DFT code, with starts and steps from PET-MAD, 3 runs (96 atoms): 1,164 to 1,849 s each on 8 vCPUs (Intel Xeon).", "a search for paths with PET-MAD, and its r²SCAN+rVV10 saddles in our DFT code, 2 runs (96 atoms): 1,147 to 1,421 s each on 16 vCPUs (AMD EPYC).", "r²SCAN+rVV10 single points in our DFT code, with a search for lower electronic states and Bader charges (96 atoms): 2,165 s on 8 vCPUs (Intel Xeon).", "the phases, bands and saddle relaxed again in r²SCAN, in our DFT code, with steps from PET-MAD (96 atoms): 2,155 s on 8 vCPUs (Intel Xeon).", "tighter r²SCAN relaxations of the phases in our DFT code (96 atoms): 426 s on 8 vCPUs (Intel Xeon).", "r²SCAN single points in our DFT code, with a search for lower electronic states (96 atoms): 1,991 s on 8 vCPUs (Intel Xeon).", "the phases, bands and saddle relaxed again in PBEsol, in our DFT code, with steps from PET-MAD (96 atoms): 3,834 s on 8 vCPUs (Intel Xeon).", "tighter PBEsol relaxations of the phases in our DFT code (96 atoms): 285 s on 8 vCPUs (Intel Xeon).", "PBEsol single points in our DFT code, with a search for lower electronic states (96 atoms): 699 s on 8 vCPUs (Intel Xeon).", "the phases, bands and saddle relaxed again in LDA, in our DFT code, with steps from PET-MAD (96 atoms): 1,293 s on 8 vCPUs (Intel Xeon).", "tighter LDA relaxations of the phases in our DFT code (96 atoms): 180 s on 8 vCPUs (Intel Xeon).", "LDA single points in our DFT code, with a search for lower electronic states (96 atoms): 274 s on 8 vCPUs (Intel Xeon).", "HSE06 single points in our DFT code, with a search for lower electronic states (96 atoms): 4,608 s on 16 vCPUs (Intel Xeon).", "r²SCAN+rVV10 single points in our DFT code, with a search for lower electronic states and Berry phases (96 atoms): 3,567 s on 8 vCPUs (Intel Xeon).", "r²SCAN single points in our DFT code, with a search for lower electronic states and Berry phases (96 atoms): 1,893 s on 8 vCPUs (AMD EPYC 9755).", "PBEsol single points in our DFT code, with a search for lower electronic states and Berry phases (96 atoms): 390 s on 8 vCPUs (AMD EPYC).", "LDA single points in our DFT code, with a search for lower electronic states and Berry phases (96 atoms): 382 s on 8 vCPUs (Intel Xeon)."]}